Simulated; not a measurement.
{"formula": "La2AgSb", "space_group": "P4/mmm", "property": "electric field gradients and quadrupole couplings", "method": {"name": "r²SCAN+rVV10", "program": "dft", "known_error": "In our tests on 74 crystals, none a known magnet or with a U, 83 quadrupole couplings lay typically 10% from the measured ones, but small ones can be far off, and in four salts with nearly degenerate d orbitals Fe's Mössbauer splittings were mostly 1.6 to 3 times too large."}, "notes": ["The gradients are for atoms at rest. Vzz is the tensor's principal value of largest size. A coupling is the size of eQVzz/h, for the isotope's tabulated quadrupole moment Q (Stone, IAEA, INDC(NDS)-0833, 2021).", "Spin–orbit coupling is left out, which can move the gradients at and beside Sb. In our tests it moved some heavy elements' by next to nothing, and Bi's in Bi₂Se₃ by over half.", "The gradients are those of the magnetic state, whose order, uneven filling of the orbitals or slight distortion can give a site a gradient or an asymmetry that the structure's symmetry forbids. Where it makes a site's atoms differ, the largest is given. An NQR line leaves out the hyperfine field of that order, which would split it."], "caution": "Some of these results are doubtful; see the notes after them.", "values": {"sites": {"La": {"Vzz_1e21_V_per_m2": 3.93, "asymmetry": 0.1, "isotope": "139La", "quadrupole_coupling_size_MHz": 19.6, "highest_NQR_line_MHz": 4.19}, "Ag": {"Vzz_1e21_V_per_m2": -4.91, "asymmetry": 0.0}, "Sb": {"Vzz_1e21_V_per_m2": -7.87, "asymmetry": 0.0, "Vzz_axis": "along c", "isotope": "121Sb", "quadrupole_coupling_size_MHz": 103, "highest_NQR_line_MHz": 31.0}}}, "structure": {"cell": {"a": 5.294, "c": 4.111}, "sites": [["La", "2e", 0, 0.5, 0.5], ["Ag", "1a", 0, 0, 0], ["Sb", "1c", 0.5, 0.5, 0]], "relaxed_in": "r²SCAN+rVV10", "starting_structure": "a calculated one from the Alexandria database"}, "ground_state": {"method": "r²SCAN+rVV10", "program": "dft", "energy_above_hull_meV_per_atom": 111, "magnetic_order": "ferromagnetic", "kind_of_order_is_decided_in_this_method": false}, "notes_on_the_results": {"notes": ["By Löwdin's projections, Sb's p orbital along the axis of Vzz holds 1.27 electrons, and the two across it 1.26 each on average. These counts move charge from anions to cations, so they compare only between sites with like neighbours, and to about 0.03 electron. In our tests an imbalance of under 0.2 electron followed the gradient poorly.", "At La and Ag, a coarser mesh of k-points may change the gradient by up to a quarter, or by 0.04 × 10²¹ V/m² where it is small.", "The remaining notes are on the crystal's structure and ground state.", "The magnetic order is undecided, since the lowest states are too close to rank with confidence. DFT often gives a metal weak moments that the real one lacks, so this one's may not be real."]}, "run_times": {"this_property": ["r²SCAN+rVV10 single point with electric field gradients, 2 runs (4 atoms, spin-polarised): 30 s (3,380 k-points) and 70 s (8,550 k-points) on 16 vCPUs (Intel Xeon).", "r²SCAN+rVV10 single point (4 atoms, 1,936 k-points, spin-polarised): 49 s on 16 vCPUs (Intel Xeon).", "Together these used 40 vCPU-minutes."]}}